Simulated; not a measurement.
{"formula": "Sm(NH2SO3)3·2H2O", "space_group": "P-1", "property": "one free layer's structure and bands, and the energy to peel it off the crystal", "method": {"name": "r²SCAN+rVV10, with HSE06 for the gap that is marked so", "program": "our DFT code", "known_error": "In our tests its exfoliation energies lay within the wide scatter of measurements for three crystals and 35% under the one measurement for a fourth, the gaps of 11 monolayers were on average a fifth narrower than tunnelling spectra give on a substrate (which itself narrows them), and the ionisation energies of three dichalcogenides were within 0.15 eV of the usual values on a substrate, so that with the narrow gaps their affinities came out 0.4 to 0.6 eV too large, while wide-gap BN's ionisation energy was 1.5 eV too small. Those tests were all without HSE06."}, "notes": ["The layers touch through hydrogen atoms and may be held by hydrogen bonds, which hold none of the crystals in our tests.", "Here k is in the reciprocal vectors of the layer's cell.", "The band edges leave out the 4f levels of Sm, which may really lie in the gap and set the ionisation energy or the affinity.", "The layer's values leave out spin–orbit coupling.", "The shortest contact between the crystal's layers is N–H.", "The layer was relaxed with about 14 Å of vacuum between its images, keeping its symmetry, and wasn't tested for distortions or unstable vibrations. Its cell is converged to about 0.3% by its stress, with any steps made between relaxations in fixed cells.", "The space group and the ground state are the bulk crystal's, as are the sizes of the errors in the later notes, though their warnings about the method hold for the layer too.", "The remaining notes are on the crystal's structure and ground state.", "Sm is calculated as trivalent, with its 4f electrons held in the core, so their moment and levels are left out. Its PAW file is pslibrary's, regenerated with an added f projector that was set by agreement with VASP.", "Sm's empty 4f level may really lie below the conduction band, and narrow the gap.", "The gap in r²SCAN+rVV10 is usually too narrow, unless a real 4f level lies inside it."], "caution": "Some of these results are doubtful; see the notes after them.", "structure": {"free_layer": {"layer_group_in_its_standard_setting": "p-1", "cell": {"a": 7.898, "b": 8.877, "gamma": 95.5}, "columns": ["element", "x", "y", "height_Å"], "atoms": [["Sm", 0.2674, 0.224, -0.908], ["Sm", 0.7326, 0.776, 0.908], ["N", 0.6787, 0.5951, -3.184], ["N", 0.744, 0.1305, -2.873], ["N", 0.2537, 0.7253, -1.43], ["N", 0.7463, 0.2747, 1.43], ["N", 0.256, 0.8695, 2.873], ["N", 0.3213, 0.4049, 3.184], ["H", 0.382, 0.2513, -3.665], ["H", 0.3482, 0.0786, -3.451], ["H", 0.5922, 0.6682, -3.431], ["H", 0.8412, 0.078, -3.266], ["H", 0.7961, 0.6543, -3.078], ["H", 0.7833, 0.2282, -2.38], ["H", 0.3482, 0.778, -2.012], ["H", 0.1749, 0.5275, -1.79], ["H", 0.9984, 0.4343, -1.543], ["H", 0.2957, 0.7218, -0.467], ["H", 0.7043, 0.2782, 0.467], ["H", 0.0016, 0.5657, 1.543], ["H", 0.8251, 0.4725, 1.79], ["H", 0.6518, 0.222, 2.012], ["H", 0.2167, 0.7718, 2.38], ["H", 0.204, 0.3457, 3.078], ["H", 0.1588, 0.922, 3.266], ["H", 0.4078, 0.3318, 3.431], ["H", 0.6518, 0.9214, 3.451], ["H", 0.618, 0.7487, 3.665], ["S", 0.6206, 0.0173, -1.929], ["S", 0.6249, 0.5089, -1.788], ["S", 0.0833, 0.8198, -1.499], ["S", 0.9167, 0.1802, 1.499], ["S", 0.3751, 0.4911, 1.788], ["S", 0.3794, 0.9827, 1.929], ["O", 0.2981, 0.1738, -3.336], ["O", 0.5071, 0.927, -2.836], ["O", 0.9986, 0.7763, -2.737], ["O", 0.4647, 0.4181, -2.087], ["O", 0.1167, 0.4238, -1.769], ["O", 0.1363, 0.983, -1.466], ["O", 0.7651, 0.4207, -1.445], ["O", 0.7224, 0.9237, -1.115], ["O", 0.5318, 0.1207, -1.089], ["O", 0.5972, 0.62, -0.733], ["O", 0.9919, 0.7676, -0.281], ["O", 0.0081, 0.2324, 0.281], ["O", 0.4028, 0.38, 0.733], ["O", 0.4682, 0.8793, 1.089], ["O", 0.2776, 0.0763, 1.115], ["O", 0.2349, 0.5793, 1.445], ["O", 0.8637, 0.017, 1.466], ["O", 0.8833, 0.5762, 1.769], ["O", 0.5353, 0.5819, 2.087], ["O", 0.0014, 0.2237, 2.737], ["O", 0.4929, 0.073, 2.836], ["O", 0.7019, 0.8262, 3.336]], "relaxed_in": "r²SCAN+rVV10"}, "bulk_crystal": {"cell": {"a": 7.733, "b": 8.908, "c": 9.094, "alpha": 117.66, "beta": 94.5, "gamma": 92.37}, "sites": [["Sm", "2i", 0.2227, 0.3773, 0.215], ["N", "2i", 0.2173, 0.9122, 0.254], ["N", "2i", 0.2326, 0.3302, 0.6946], ["N", "2i", 0.3209, 0.8665, 0.738], ["H", "2i", 0.1209, 0.9732, 0.3247], ["H", "2i", 0.1311, 0.2427, 0.6232], ["H", "2i", 0.1923, 0.4498, 0.7501], ["H", "2i", 0.2791, 0.0231, 0.1391], ["H", "2i", 0.3013, 0.0236, 0.9652], ["H", "2i", 0.3267, 0.3257, 0.8794], ["H", "2i", 0.3184, 0.9007, 0.3267], ["H", "2i", 0.3874, 0.7858, 0.7674], ["H", "2i", 0.3956, 0.9036, 0.6709], ["H", "2i", 0.5068, 0.3469, 0.9895], ["S", "2i", 0.1369, 0.7651, 0.6206], ["S", "2i", 0.1393, 0.7234, 0.1044], ["S", "2i", 0.3944, 0.3226, 0.5843], ["O", "2i", 0.0297, 0.2457, 0.9546], ["O", "2i", 0.0345, 0.7374, 0.7359], ["O", "2i", 0.0663, 0.88, 0.5638], ["O", "2i", 0.1202, 0.6058, 0.1754], ["O", "2i", 0.1737, 0.602, 0.4845], ["O", "2i", 0.2643, 0.6724, 0.9823], ["O", "2i", 0.3079, 0.0951, 0.0866], ["O", "2i", 0.323, 0.2884, 0.4169], ["O", "2i", 0.3806, 0.3439, 0.989], ["O", "2i", 0.4942, 0.1859, 0.5775], ["O", "2i", 0.4871, 0.4926, 0.6797]], "relaxed_in": "r²SCAN+rVV10", "starting_structure": "a calculated one from the Materials Project"}}, "values": {"exfoliation_energy_meV_per_Å2": 28.5, "exfoliation_energy_meV_per_atom": 36, "exfoliation_energy_without_relaxing_the_layer_meV_per_Å2": 39.0, "layer_band_gap_eV": 6.07, "layer_gap_is_direct": null, "layer_least_direct_gap_eV": 6.09, "layer_least_direct_gap_at": "Γ", "layer_band_gap_hse06_eV": 7.02, "layer_ionisation_energy_eV": 7.18, "layer_electron_affinity_eV": 1.11, "layer_magnetic_order_without_4f_moments": "none", "layer_thickness_between_outermost_nuclei_Å": 7.33, "layer_strain_when_freed_percent": {"least": -2.6, "greatest": 2.2}, "layer_spacing_in_the_crystal_Å": 7.86, "shortest_contact_between_layers_Å": 1.82}, "ground_state": {"method": "r²SCAN+rVV10", "program": "our DFT code", "energy_above_hull_meV_per_atom": 70, "magnetic_order_without_4f_moments": "none"}, "notes_on_the_results": {"notes": ["The layer changes its shape when it's freed, with atoms moving by up to 1.9 Å.", "The layer's gap comes out indirect, with its valence top at k = (0.5, −0.5) and its conduction bottom at Γ, but by under 0.1 eV, too little for the method to settle.", "In HSE06, by our DFT code, at the same positions and without spin–orbit coupling, the layer's gap is 7.02 eV, direct or nearly so. The crystal's gap in HSE06 is 7.53 eV.", "The lowest empty level lies so near the vacuum's that it may be a diffuse state, which spreads out from the layer's faces. Its depth, and so the gap and the affinity, can depend much on the functional."]}, "run_times": {"this_property": ["Our DFT code, r²SCAN+rVV10 single point, 14 runs (56 atoms): from 14 s to 26 s (both of those: 36 k-points) on 16 vCPUs (AMD EPYC), summing to 4.2 min.", "Our DFT code, r²SCAN+rVV10 relaxation in a fixed cell, 12 runs (56 atoms): from 27 s (9 k-points, cell with vacuum, 9 steps) to 63 s (9 k-points, cell with vacuum, 13 steps) on 16 vCPUs (AMD EPYC), summing to 8.8 min.", "Our DFT code, r²SCAN+rVV10 single point with band energies, 2 runs (56 atoms, 9 k-points, cell with vacuum): 52 s (bands at 41 k-points) and 64 s (bands at 42 k-points) on 16 vCPUs (AMD EPYC).", "Our DFT code, HSE06 single point with band energies (56 atoms, 4 k-points, bands at 3 k-points, cell with vacuum): 14 min on 32 vCPUs (AMD EPYC).", "Our DFT code, HSE06 single point with band energies (56 atoms, 12 k-points, bands at 2 k-points): 6.1 min on 16 vCPUs (AMD EPYC).", "Together these used 13 vCPU-hours."]}}